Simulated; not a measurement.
{"formula": "Nb3S4", "space_group": "P6_3/m", "property": "pair of antisites", "of": {"defect": "Nb and S on each other's sites", "ends_as": "another defect, in which an exchanged atom lies far from the site that it was given", "charge": 0}, "method": {"name": "r²SCAN supercell, relaxed in a fixed cell", "program": "dft", "known_error": "It wasn't checked against measurement; in our tests larger cells changed it by up to 0.52 eV, and may change it by more where the two atoms aren't neighbours or leave their sites."}, "notes": ["Two nearby atoms of unlike elements, from among Nb and S, were exchanged in a supercell of 56 atoms that repeats every 9.6 Å, and all atoms were relaxed in the fixed cell.", "An element's sites are numbered in the order in which the structure lists them."], "values": {"energy_to_exchange_two_nearby_atoms_eV": 7.37}, "structure": {"cell": {"a": 9.648, "c": 3.385}, "sites": [["Nb", "6h", 0.4852, 0.1117, 0.25], ["S", "2c", "1/3", "2/3", 0.25], ["S", "6h", 0.3461, 0.2882, 0.25]], "relaxed_in": "r²SCAN", "starting_structure": "a calculated one from the Materials Project"}, "ground_state": {"method": "r²SCAN", "program": "dft", "energy_above_hull_meV_per_atom": 0, "magnetic_order": "none"}, "notes_on_the_results": {"notes": ["The cheapest pair that stays exchanged is Nb–S2 (2.64 Å), whose exchange takes 7.37 eV.", "The exchanged Nb ends 1.4 Å from the site that it was given, so the energy is that of what the swap turns into, and not of a plain pair of antisites. The distances that shorten by 0.4 Å or more, to under 3.6 Å, are 2 Nb–S from 2.87 to 2.36 Å, 2 Nb–S from 3.37 to 2.47 Å, 1 Nb–Nb from 4.29 to 2.98 Å, 1 Nb–S from 3.53 to 2.60 Å, 1 Nb–Nb from 4.20 to 3.39 Å and 1 S–S from 3.78 to 3.21 Å. In all, 1 S and 1 Nb move by 0.8 to 1.4 Å.", "A learned potential (PET-OMat) finds that Nb–S2 (2.64 Å) goes back, so DFT started that pair from the undistorted crystal. DFT also relaxed that pair again after a random shake of the nearby atoms, which breaks any symmetry, and from two further structures that the potential suggested. A shake led to the form that counts. From two of the potential's structures the pair went back. Other minima may still be lower. Also relaxed: Nb–S2 (2.64 Å) from the undistorted crystal, 0.39 eV higher; Nb–S1 (3.78 Å) from its first guess, 1.65 eV higher; Nb–S1 (3.78 Å) from a pushed guess, 2.07 eV higher. Part of that comparison is only on the relaxation's coarser k-points. Nb–S2 (2.49 Å), Nb–S2 (2.46 Å) and Nb–S1 (2.60 Å) don't count, since on relaxing one of the two atoms goes back to its own site."]}, "run_times": {"this_property": ["The learned potential PET-OMat, relaxations of a supercell with an antisite pair, 2 runs (56 atoms): 26 s (1 defect position) and 48 s (4 defect positions) on 16 vCPUs (AMD EPYC).", "r²SCAN relaxation in a fixed cell, 11 runs (56 atoms, 18 k-points): from 3.8 min (8 steps) to 35 min (26 steps) on 16 vCPUs, summing to 2.7 h.", "r²SCAN single point, 20 runs: from 5 s (14 atoms, 720 k-points) to 15 min (56 atoms, 18 k-points, spin-polarised) on 16 vCPUs, summing to 95 min.", "r²SCAN single point (14 atoms, 72 k-points): 3 s on 4 vCPUs (AMD EPYC).", "The learned potential PET-OMat, relaxations of a supercell with an antisite pair, after pushes and from DFT's structure (56 atoms): 1.9 min on 4 vCPUs (AMD EPYC).", "Together these used 69 vCPU-hours.", "Its runs, timed or not, include those on the perfect crystal."]}}